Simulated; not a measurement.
{"formula": "Y3In5", "space_group": "Cmcm", "property": "relaxed structure and formation energy", "method": {"name": "r²SCAN", "program": "dft", "known_error": "On alloys and other crystals with few anions or none in our tests, it missed measured formation enthalpies by 0.05 eV per atom and volumes by 1.5% on average. Its competing phases and elements may have used one too. Put on one zero, their energies agreed within 0.13 meV per atom in nine of ten, but about one magnetic run in fifty ended in another state."}, "notes": ["A learned potential took the relaxation's first steps, and DFT finished it. No distortion of lower symmetry was looked for, except any that an order of spins or orbitals brings, so the crystal may be unstable against one.", "The hull is built from a list of measured and predicted phases of these elements, in the same method. Most of those were relaxed by a learned potential and then loosely by DFT, which in a few left the potential's cell as it was.", "In our tests the cohesive energies of 22 transition metals missed by 0.4 eV per atom on average, and a compound carries its elements' errors in proportion.", "The states at the Fermi level are averaged over about 0.1 eV.", "A label such as Y1 counts that element's sites, in the structure's order."], "caution": "Some of these results are doubtful; see the notes after them.", "structure": {"cell": {"a": 9.879, "b": 8.059, "c": 10.364}, "sites": [["Y", "4c", 0, 0.1259, 0.25], ["Y", "8e", 0.2969, 0, 0], ["In", "4c", 0, 0.5097, 0.25], ["In", "8f", 0, 0.1904, 0.5467], ["In", "8g", 0.2156, 0.7918, 0.25]], "relaxed_in": "r²SCAN", "before_relaxation": {"source": "a calculated one from the Materials Project", "space_group": "Cmcm", "cell": {"a": 9.872, "b": 8.066, "c": 10.371}, "sites": [["Y", "4c", 0, 0.1253, 0.25], ["Y", "8e", 0.2969, 0, 0], ["In", "4c", 0, 0.5093, 0.25], ["In", "8f", 0, 0.1906, 0.5462], ["In", "8g", 0.2156, 0.7925, 0.25]]}}, "values": {"formation_energy_eV_per_atom": -0.619, "energy_above_hull_meV_per_atom": 0, "cohesive_energy_eV_per_atom": 3.66, "band_gap_eV": 0.0, "states_at_fermi_level_per_eV_per_atom": 0.48, "unenhanced_sommerfeld_coefficient_mJ_per_K2_per_mol_of_atoms": 1.14, "density_g_per_cm3": 6.77, "volume_Å3_per_atom": 25.78, "magnetic_order": "none", "dimensions_of_bonding": 3, "is_polar": false, "nearest_neighbours_Å": {"In–In": 3.0, "Y–In": 3.09}, "neighbours": {"Y1": "9 In at 3.09 to 3.43 Å", "Y2": "10 In at 3.19 to 3.50 Å", "In1": "5 Y (1 at 3.09 and 4 at 3.28 Å) and 6 In (2 at 3.12, 2 at 3.21 and 2 at 3.31 Å)", "In2": "4 In (2 at 3.00, 1 at 3.21 and 1 at 3.22 Å) and 6 Y at 3.12 to 3.35 Å", "In3": "4 In (2 at 3.00, 1 at 3.12 and 1 at 3.31 Å) and 6 Y at 3.11 to 3.50 Å"}, "lowest_mixture_of_other_formulas": [{"formula": "Y2In3", "space_group": "Fdd2", "share_of_atoms": 0.625, "formation_energy_eV_per_atom": -0.603, "structure_is_from": "Alexandria"}, {"formula": "YIn2", "space_group": "Cmmm", "share_of_atoms": 0.375, "formation_energy_eV_per_atom": -0.573, "structure_is_by_analogy": true}], "energy_above_that_mixture_meV_per_atom": -28}, "notes_on_the_results": {"notes": ["The formation energy is relative to hcp Y (ferromagnetic in r²SCAN, unlike the real metal; the moments lower it by about 40 meV per atom) and tetragonal In.", "Another structure of this formula, one from the Materials Project in space group Pnma, lies 2 meV per atom below the crystal, which counts as a tie, and has nearly the same volume.", "The relaxed crystal is itself among the listed phases, one from the Materials Project, and the Materials Project or the COD lists a sample in its space group.", "No lower state came from starting with parallel or opposed spins."]}, "run_times": {"relaxation_and_ground_state": ["r²SCAN single point, 2 runs (16 atoms): 16 s (96 k-points, light settings) and 32 s (32 k-points, spin-polarised) on 4 vCPUs (AMD EPYC).", "r²SCAN single point, 9 runs: from 9 s to 29 s (both of those: 16 atoms, 96 k-points, spin-polarised, light settings) on 16 vCPUs (AMD EPYC), summing to 2.3 min.", "r²SCAN relaxation, 2 runs (16 atoms): 15 s (96 k-points, 5 steps) and 24 s (216 k-points, 4 steps) on 16 vCPUs (AMD EPYC).", "r²SCAN single point with band energies (16 atoms, 108 k-points, bands at 103 k-points): 16 s on 16 vCPUs (AMD EPYC).", "Together these used 55 vCPU-minutes."]}}